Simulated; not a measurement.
{"formula": "La2PtAg3", "space_group": "Pmm2", "property": "plasma frequency and Fermi velocity", "method": {"name": "r²SCAN", "program": "The DFT code and BoltzTraP2 26.3.1", "known_error": "In our tests on 28 metals, its plasma frequencies missed the measured ones by 13% in the median and were mostly too high, most of all in the magnets Fe and FeSn, at 1.7 and 2.6 times the measured."}, "notes": ["BoltzTraP2 interpolated the bands from 245 irreducible k-points. The sums over the Fermi surface are at 300 K, without spin–orbit coupling. The plasma frequency is Drude's, unscreened. All electrons are taken to have one mean free path λ, which isn't calculated. Correlations that make electrons heavier are left out."], "structure": {"cell": {"a": 3.755, "b": 4.796, "c": 8.092}, "sites": [["La", "1a", 0, 0, 0], ["La", "1b", 0, 0.5, 0.4467], ["Pt", "1c", 0.5, 0, 0.2983], ["Ag", "1c", 0.5, 0, 0.6384], ["Ag", "1d", 0.5, 0.5, 0.1293], ["Ag", "1d", 0.5, 0.5, 0.7951]], "relaxed_in": "r²SCAN", "starting_structure": "a calculated one from the Alexandria database"}, "values": {"plasma_frequency_eV": 3.97, "rms_fermi_velocity_1e5_m_per_s": 4.48, "resistivity_times_mean_free_path_1e-16_ohm_m2": 15.1, "lowest_plasma_frequency_eV": 3.49, "highest_plasma_frequency_eV": 4.35, "resistivity_times_mean_free_path_along_best_axis_1e-16_ohm_m2": 12.8, "resistivity_times_mean_free_path_along_worst_axis_1e-16_ohm_m2": 18.9}, "ground_state": {"method": "r²SCAN", "program": "dft", "energy_above_hull_meV_per_atom": 70, "magnetic_order": "none"}, "notes_on_the_results": {"notes": ["The plasma frequency is 4.35 eV along b, 4.02 along c and 3.49 along a, with a root mean square of 3.97. On their own k-mesh, these sums have 0.73 states per eV and atom at the Fermi level.", "The resistivity times λ is 12.8 × 10⁻¹⁶ Ω m² along b, 14.9 along c and 18.9 along a, with a harmonic mean of 15.1."]}, "run_times": {"this_property": ["r²SCAN single point with band energies (6 atoms, 320 k-points, bands at 100 k-points): 32 s on 4 vCPUs (Intel Xeon).", "r²SCAN single point with band energies, 2 runs (6 atoms, 320 k-points): 13 s (bands at 245 k-points) and 15 s (bands at 320 k-points) on 16 vCPUs (Intel Xeon).", "BoltzTraP2, band interpolation and Boltzmann transport, 2 runs (6 atoms, 5 bands): 5 s (100 irreducible k-points) and 5 s (245 irreducible k-points) on 4 vCPUs (AMD EPYC).", "Together these used 10 vCPU-minutes."]}}